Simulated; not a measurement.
{"formula": "Tl2OsBr2Cl4", "space_group": "C2/m", "property": "magnetic ordering temperature, exchange couplings and magnons", "method": {"name": "r²SCAN+rVV10 fit to collinear orders' energies, with a classical Monte Carlo", "program": "The DFT code and UppASD 6.0.2", "known_error": "On insulators in our tests, it came within a quarter of the measured ordering temperature for 8 of 17, and was mostly too high."}, "notes": ["The couplings are from the energies of collinear orders, with the relaxed crystal held. 14 runs were made, in cells of up to 36 atoms. The k-meshes have 18 to 36 points.", "The magnons are from linear spin-wave theory without anisotropy.", "The Curie–Weiss temperature is much rougher than an ordering temperature, and can have the wrong sign where couplings compete.", "A coupling's neighbours are the number of such pairs that an atom of its first site has, on average.", "With the same couplings, quantum spins S would have mean-field and Curie–Weiss temperatures (S + 1)/S times as large as these classical ones.", "The values leave out spin–orbit coupling.", "The remaining notes are on the crystal's structure and ground state.", "Without a U, the gap in r²SCAN+rVV10 of a compound with moments on an open d shell can be several times too narrow.", "The magnetic orders were compared without spin–orbit coupling, which is strong on Os, and can change which is lowest.", "r²SCAN+rVV10 can choose the wrong magnetic order, or give one to a crystal that really has none."], "caution": "Some of these results are doubtful; see the notes after them.", "structure": {"cell": {"a": 10.057, "b": 10.277, "c": 6.854, "beta": 137.26}, "sites": [["Tl", "4h", 0, 0.2472, 0.5], ["Os", "2a", 0, 0, 0], ["Br", "4g", 0, 0.243, 0], ["Cl", "4i", 0.2227, 0, 0.4919], ["Cl", "4i", 0.2586, 0, 0.0511]], "relaxed_in": "r²SCAN+rVV10", "starting_structure": "a calculated one from the Alexandria database"}, "values": {"neel_temperature_K": 37, "mean_field_temperature_K": 51, "curie_weiss_temperature_K": -64, "model_keeps_the_order": true, "magnon_bandwidth_meV": 17, "fastest_magnon_speed_km_per_s": 12, "slowest_magnon_speed_km_per_s": 5.9, "mean_spins_with_what_they_induce_μB": {"Os": 2.0}, "chief_couplings": [{"pair": "Os–Os", "distance_Å": 6.85, "neighbours": 2, "spins": "opposed", "J_meV": -2.58}, {"pair": "Os–Os", "distance_Å": 6.85, "neighbours": 2, "spins": "opposed", "J_meV": -1.56}, {"pair": "Os–Os", "distance_Å": 6.93, "neighbours": 4, "spins": "opposed", "J_meV": -1.63}, {"pair": "Os–Os", "distance_Å": 7.19, "neighbours": 4, "spins": "parallel", "J_meV": -0.66}, {"pair": "Os–Os", "distance_Å": 9.3, "neighbours": 2, "spins": "parallel", "J_meV": 0.49}]}, "ground_state": {"method": "r²SCAN+rVV10", "program": "dft", "energy_above_hull_meV_per_atom": 3, "magnetic_order": "antiferromagnetic"}, "notes_on_the_results": {"notes": ["They are fitted to E = −Σ J e·e over pairs of unit vectors, so a positive J favours parallel spins. There are 5 couplings, out to 9.3 Å, which take in those of longer bonds. The fit misses the energies by 0.45 meV per spin, where those energies span 15 meV per spin. So large a misfit could hide weak couplings that matter, so the results are rough.", "All of one atom's couplings add up to: Os +13.2 meV. In such a sum each counts as positive where it favours this order. In the model, parallel spins lie 15 meV per spin above this order, with the structure held.", "In the model this order is stable against every small turn, so no spiral, canting or other order lies lower."]}, "run_times": {"this_property": ["r²SCAN+rVV10 single point, 14 runs (spin-polarised): from 16 s (18 atoms, 36 k-points) to 1.8 min (36 atoms, 24 k-points) on 16 vCPUs (Intel Xeon), summing to 15 min.", "UppASD, classical Heisenberg Monte Carlo temperature scan with the model's ground state and spin waves (2 spins and 14 couplings per cell, supercells of some thousands of spins): 18 s on 16 vCPUs (Intel Xeon).", "Together these used 4.0 vCPU-hours."]}}